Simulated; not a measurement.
{"series": "Ru(tmm)(CO)3* → Ru(CH2C(CH)CH2)(CO)3* + H* (tmm is trimethylenemethane, C4H6) on CsCl-type RuSi(110)", "what_changes": "the layer that covers the face", "about": "These values are gathered from the members' own records, and the series may have further members that aren't given here. A pair of members is compared in the methods that have both. The methods disagree on it if two put it in opposite orders, each by more than any stated margin, and it's otherwise too close to tell if one is within that margin. Signs are counted likewise. A percentage is null where the mean size is within the margin. Agreement between methods doesn't show that they're right.", "quantities": [{"quantity": "the top above the free molecule, in eV", "methods_and_checks": ["Plane-wave PAW DFT. rev-vdW-DF2 made the structures and vibrations, from starts that learned potentials proposed, and r²SCAN+rVV10, optB88-vdW and RPBE are single points on those structures. optB88-vdW is close kin to rev-vdW-DF2, so their agreement shows little. RPBE has no dispersion, so it binds large fragments too weakly, to the slab and to each other. A star marks what is adsorbed. Energies are electronic, with no zero-point energy unless they say so. PET-MAD ran with D3 dispersion. A covered cell keeps its whole layer, and no barrier to getting through that is counted. Against 15 barriers of small molecules on Ru, Rh, Ir and NiAl, derived from measurements (three are those of functionals that match molecular beams, one of them RPBE), the mean absolute error was 0.41 eV (46% of the mean size) in rev-vdW-DF2, 0.50 (55%) in r²SCAN+rVV10, 0.35 (39%) in optB88-vdW and 0.16 (18%) in RPBE. On average rev-vdW-DF2 put the 7 from the gas 0.56 eV (77%) too low, the 5 splittings on the surface 0.29 eV (31%) too low and the 3 recombinations 0.28 eV (22%) too high. In rev-vdW-DF2, 29 differences between them of over 0.2 eV (0.87 on average) were 58% off, and 86% had the right sign. So rev-vdW-DF2 missed our pass mark (0.2 eV and 25%, with differences under 50% off and 85% right in sign). RPBE met it. Trends between faces are barely tested. No measured case had a halogen, a precursor or a large ligand, or was on Mo or a silicide. That check is of clean faces. Among spectators only two values were checked, water's binding among O on Ru and CO's barrier to burning among O on Rh (with 0.44 of a layer, against the measured 0.5), and the mean absolute error was 0.18 eV (20% of the mean size) in rev-vdW-DF2, 0.33 (37%) in r²SCAN+rVV10, 0.18 (21%) in optB88-vdW and 0.27 (30%) in RPBE. These are too few for a pass."], "members": [{"member": "none", "rev-vdW-DF2": 0.43, "r²SCAN+rVV10": 0.35, "optB88-vdW": 0.44, "RPBE": 1.69}, {"member": "tmm*, 4 in the cell, or 2.4 a nm² (tmm is trimethylenemethane, C4H6)", "rev-vdW-DF2": 0.65, "r²SCAN+rVV10": 0.55, "optB88-vdW": 0.58, "RPBE": 2.59}], "agreement": {"margin": 0.05, "all methods but RPBE": {"on_each_member's_sign": {"agree": 2, "disagree": 0}, "on_each_pair's_order": {"agree": 1, "disagree": 0}}, "all methods": {"on_each_member's_sign": {"agree": 2, "disagree": 0}, "on_each_pair's_order": {"agree": 1, "disagree": 0}}, "r²SCAN+rVV10 against rev-vdW-DF2": {"on_each_member's_sign": {"agree": 2, "disagree": 0}, "on_each_pair's_order": {"agree": 1, "disagree": 0}, "mean_difference": -0.09, "mean_absolute_difference_as_percent_of_the_mean_size": 16.7, "mean_absolute_difference_in_changes_between_members_as_percent_of_their_mean_size": 9.1}, "optB88-vdW against rev-vdW-DF2": {"on_each_member's_sign": {"agree": 2, "disagree": 0}, "on_each_pair's_order": {"agree": 1, "disagree": 0}, "mean_difference": -0.03, "mean_absolute_difference_as_percent_of_the_mean_size": 7.4, "mean_absolute_difference_in_changes_between_members_as_percent_of_their_mean_size": 36.4}, "RPBE against rev-vdW-DF2": {"on_each_member's_sign": {"agree": 2, "disagree": 0}, "on_each_pair's_order": {"agree": 1, "disagree": 0}, "mean_difference": 1.6, "mean_absolute_difference_as_percent_of_the_mean_size": 296.3, "mean_absolute_difference_in_changes_between_members_as_percent_of_their_mean_size": 309.1}}}]}